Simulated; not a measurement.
{"formula": "Nb6FeAl2", "space_group": "P-62m", "property": "optical response and colour of a metal", "method": {"name": "r²SCAN", "program": "dft", "known_error": "In our tests on 21 metals, its reflectance near 633 nm missed the measured one by 4 percentage points in the median, but by 19 to 28 in copper, TiN and AuAl₂, and in an earlier test by 38 in VN."}, "notes": ["The spectrum is that of independent particles, without local fields or spin–orbit coupling. The free electrons' damping isn't calculated, but taken as 0.1 eV. The transitions between bands are smeared by 0.1 eV, and their lifetimes, which would smooth peaks and dips, are left out.", "A reflectance is a flat surface's at normal incidence, and the colour is that of its mirror reflection in daylight. They and ε are means over polarisations. The film is free-standing and has that mean ε, and the sunlight is AM1.5G. The sphere is far smaller than the wavelength, and a value for a range is a mean over photon energy.", "These are the figures of the magnetic order that is given, and can change much with that order. The plasma energy and colour can be far off if the moments are false.", "The lowest plasmon is taken as the first energy at which ε₁ rises through zero with an ε₂ under 2, or under 5 if that zero is sharp. The strongest peak of energy loss can lie far higher. Over 8 eV ε₁ often grazes zero, so the plasmon can be many eV wide, and another zero could have counted. Its energy hasn't been tested against measurement.", "The remaining notes are on the crystal's structure and ground state.", "r²SCAN puts the magnetic metals Cr, Fe and Co too low in energy beside many of their compounds, so one that has been made can seem unstable, most of all where that element is among its competing phases.", "r²SCAN can give a metal moments that are too large, or that the real one lacks, and can choose the wrong order."], "structure": {"cell": {"a": 7.291, "c": 3.304}, "sites": [["Nb", "3f", 0.41, 0, 0], ["Nb", "3g", 0.7471, 0, 0.5], ["Fe", "1a", 0, 0, 0], ["Al", "2d", "1/3", "2/3", 0.5]], "relaxed_in": "r²SCAN", "starting_structure": "a calculated one from the Alexandria database"}, "values": {"unscreened_plasma_energy_of_free_electrons_eV": 3.66, "least_unscreened_plasma_energy_over_polarisations_eV": 2.31, "polarisation_of_plasmon_and_onset": "along c", "lowest_plasmon_eV": 19.33, "interband_onset_eV": null, "reflectance_percent": {"450 nm": 55, "550 nm": 56, "633 nm": 56, "650 nm": 56}, "permittivity_at_633_nm": {"ε1": 3.2, "ε2": 26}, "interband_ε2": {"0.5 eV": 66, "0.75 eV": 53, "1 eV": 38, "1.25 eV": 35, "1.5 eV": 33, "2 eV": 26, "3 eV": 21, "5 eV": 12}, "colour_CIELAB": {"L*": 80, "a*": 0, "b*": 1, "C*": 1}, "sunlight_absorbed_by_an_opaque_piece_percent": 40, "daylight_through_a_10_nm_film_percent": 17, "width_of_hyperbolic_range_eV": 0.0, "absorption_of_a_small_sphere_in_water_um2_per_um3": {"400 to 700 nm": 11, "700 to 1350 nm": 3.9}, "mean_interband_ε2_from_800_to_2500_nm": 43}, "ground_state": {"method": "r²SCAN", "program": "dft", "energy_above_hull_meV_per_atom": 104, "magnetic_order": "ferromagnetic"}, "notes_on_the_results": {"notes": ["The free electrons' plasma energy is 3.66 eV (2.3 across c and 5.4 along c). The plasmon is given for light polarised along c, where the crystal conducts best. That polarisation's ε₁ first rises through zero at 1.88 eV, but with an ε₂ of 24 that is too damped to count as a plasmon. The lowest zero that is sharp, or has little loss, is the plasmon at 19.33 eV.", "For light polarised along c, the ε₂ of the transitions between bands is already over 1 at 0.3 eV, the lowest energy that is looked at, so no onset is given. A clear window, in which it stays under 1 just above the plasmon, is looked for only where the plasmon lies under 5 eV.", "The absorption of a small sphere of it in water has no strong, clear peak between 0.5 and 5 eV, but rises to 42 μm² per μm³ by 5 eV. The sphere's plasmon needs ε₁ near −3.5 and a small ε₂.", "From 0.37 eV to 1.88 eV, ε₁ is negative for one polarisation and positive for another, and that is the widest of several such stretches. But to count as hyperbolic it has to be larger in size than ε₂ in both, and no such range is 0.05 eV wide. Within that stretch it comes nearest at 1.26 eV, where ε is 14 + 36i across c and −14 + 37i along c."]}, "run_times": {"this_property": ["r²SCAN single point with independent-particle optics (9 atoms, 720 k-points, 134 bands, k·p interpolation between the k-points, spin-polarised): 3.8 min on 4 vCPUs (AMD EPYC)."]}}